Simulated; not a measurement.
{"formula": "K3Rh3NpS8", "space_group": "R-3m", "property": "magnetic ground state among collinear orders", "method": {"name": "r²SCAN", "program": "dft", "known_error": "On compounds of Ce, Yb and the actinides in our tests, it told rightly whether a magnet has a net moment or is an antiferromagnet in 29 of 41, and gave moments to 30 of 43 that have no magnetic order."}, "notes": ["The moments are spins alone, and a site's is that within a sphere whose radius is about 0.4 of its atom's shortest bond.", "A label such as S2 counts that element's sites, in the structure's order.", "The values with spin–orbit coupling rest on a further run, with no atom moved and the spins started along c. All the others leave it out. A small change in an actinide's spin doesn't show that the coupling matters little.", "A partly filled 5f shell has several states in r²SCAN, and a calculation can end in one that is up to 0.1 eV per atom above the lowest, with another gap and another ranking of the magnetic orders.", "The moments on neptunium are the spins alone, without the orbital moment, which opposes the spin and is usually as large or larger. The real moments on neptunium, and their order, may be quite different, or they may vanish.", "r²SCAN puts the filled 5f levels of neptunium too high and the empty ones too low, so the real gap may be much wider than r²SCAN's.", "The nearest spins form triangles, whose three spins can't all be opposed. So a non-collinear order, which this search leaves out, may be lower."], "caution": "Some of these results are doubtful; see the notes after them.", "values": {"magnetic_order": "antiferromagnetic", "kind_of_order_is_decided_in_this_method": true, "net_moment_μB_per_formula_unit": 0.0, "site_moments_μB": {"Np": [2.87, -2.87], "S2": [0.04, -0.04]}, "with_spin_orbit": {"sizes_of_spin_moments_μB": {"Np": 2.74}}, "without_it_on_the_same_k_points": {"sizes_of_spin_moments_μB": {"Np": 2.87}}, "list_of_orders": [{"order": "the ground state's order (spins opposed in 2/3 of the Np–Np pairs at 7.22 Å and 1/3 at 8.38 Å)", "energy_meV_per_magnetic_atom": -5.4}, {"order": "spins opposed in 2/3 of the Np–Np pairs at 7.22 Å and 2/3 at 8.38 Å", "energy_meV_per_magnetic_atom": -5.2}, {"order": "parallel spins", "energy_meV_per_magnetic_atom": 0}, {"order": "spins opposed in none of the Np–Np pairs at 7.22 Å and all at 8.38 Å", "energy_meV_per_magnetic_atom": 0.0}]}, "structure": {"cell": {"a": 7.219, "c": 21.802}, "sites": [["K", "9d", 0.5, 0, 0.5], ["Rh", "9e", 0.5, 0, 0], ["Np", "3a", 0, 0, 0], ["S", "6c", 0, 0, 0.2787], ["S", "18h", 0.1508, 0.8492, 0.6028]], "relaxed_in": "r²SCAN", "starting_structure": "a calculated one from the Alexandria database"}, "ground_state": {"method": "r²SCAN", "program": "dft", "energy_above_hull_meV_per_atom": 47}, "notes_on_the_results": {"notes": ["By their coarse meshes of k-points, the list's energies can be several meV off.", "Spins are opposed in 2/3 of the Np–Np pairs at 7.22 Å and in 1/3 at 8.38 Å. The spins form alternating (101) layers, 6.0 Å apart. With its spins parallel, the net moment is 3.00 μB per formula unit, which counts the spin outside the spheres too.", "This is the lowest state found from five collinear starts. The list's distances and energies, per Np, are from rougher runs with fewer k-points, on the structure relaxed from parallel spins. With the full k-points, and relaxed only where that promised a gain, this state lies 5.3 meV per Np below parallel spins. Relaxing this order promised next to no gain, so its structure is the one to which the parallel start relaxed. The list leaves out the state without moments, which lies at +1862."]}}